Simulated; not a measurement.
{"formula": "CsRbSiTeSeS", "space_group": "C2/m", "property": "Bader charges", "method": {"name": "r²SCAN+rVV10, with Bader's analysis of the density", "program": "our DFT code", "known_error": "In our tests on over 100 crystals, our DFT code's and VASP's mean charges of an element differed by 0.01 e in the median, and by about 0.3 e at most, in perchlorates, where our DFT code's match a calculation with all the electrons."}, "notes": ["A Bader charge is not an oxidation state: in a salt it's usually smaller, and in an alloy it also counts how the atoms share the space.", "Our own script averages the atoms' charges, and gives any maximum of the density on a bond between two like atoms of a non-metal or metalloid to those atoms.", "The values leave out spin–orbit coupling.", "The remaining notes are on the crystal's structure and ground state.", "The gap in r²SCAN+rVV10 is typically 20 to 30% too narrow, by our tests."], "structure": {"cell": {"a": 14.245, "b": 7.263, "c": 10.451, "beta": 127.37}, "sites": [["Cs", "4i", 0.2294, 0, 0.8413], ["Rb", "4i", 0.4257, 0, 0.642], ["Si", "4i", 0.1109, 0, 0.1705], ["Te", "4i", 0.1033, 0, 0.3991], ["Se", "4i", 0.2903, 0, 0.2334], ["S", "4g", 0, 0.2232, 0]], "relaxed_in": "r²SCAN+rVV10", "starting_structure": "a calculated one from the Open Quantum Materials Database"}, "values": {"mean_charges_e": {"Cs": 0.8, "Rb": 0.81, "Si": 2.06, "Te": -0.92, "Se": -1.32, "S": -1.42}, "mean_basin_volumes_Å3": {"Cs": 40.2, "Rb": 30.1, "Si": 9.7, "Te": 54.1, "Se": 45.0, "S": 35.6}}, "ground_state": {"method": "r²SCAN+rVV10", "program": "our DFT code", "energy_above_hull_meV_per_atom": 4, "magnetic_order": "none"}, "run_times": {"this_property": ["Our DFT code, r²SCAN+rVV10 single point with Bader charges (12 atoms, 100 k-points): 8 s on 16 vCPUs (AMD EPYC)."]}}